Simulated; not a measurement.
{"series": "Core levels after adsorption of SF6 on monoclinic HfO₂(-111)", "what_changes": "how the surface is ended", "about": "These values are gathered from the members' own records, and the series may have further members that aren't given here. A pair of members is compared in the methods that have both. The methods disagree on it if two put it in opposite orders, each by more than any stated margin, and it's otherwise too close to tell if one is within that margin. Signs are counted likewise. A percentage is null where the mean size is within the margin. Agreement between methods doesn't show that they're right.", "quantities": [{"quantity": "F 1s binding energy from the clean face's vacuum level, in eV", "methods_and_checks": ["Plane-wave PAW DFT in VASP 6.6.1, as the difference of total energies with and without a core hole, corrected on a surface for the hole's periodic images. Each functional takes the same structure, which r²SCAN+rVV10 in our DFT code relaxed, mostly from a learned potential's proposal. Each element's binding energies are tied to one measured line, so the functionals' agreement on their size shows little, and it's their changes between members that test them. The runs have a frozen core, and on our test molecules r²SCAN's 2p shifts of Al, Si, P and S were on average 6 to 7% larger than all-electron PySCF's, by up to 0.6 eV, and some metals' were off by as large a share or more. A small shift whose initial- and final-state parts nearly cancel can be off by a larger one. A member with unlike atoms of an element gives the sort that its note names. Unless the quantity names an element, that atom can be of another element from one member to the next, as the one that binds comes first. Outside metals each face has its own zero, its vacuum level, so a change of binding energy between faces includes that of their potentials, and spectra wouldn't show it as it stands. Members can differ in their site and coverage, and their own records have the known errors."], "members": [{"member": "bare monoclinic HfO₂(-111)", "note": "1s of F in SF6, bonded to S, and to Hf of the surface; its own record has a doubt; its sort is unchecked against measurements. Its energy was slow to settle, probably as electrons drifted into a level that the hole pulls down, so every functional's value may include some or all of that transfer.", "HSE06": 694.21, "PBEsol": 693.97}, {"member": "hydroxylated monoclinic HfO₂(-111), with 2.3 terminal OH and 2.3 bridging OH per nm²", "note": "1s of F in SF6, bonded to S, and to Hf of the surface; its own record has a doubt; its sort is unchecked against measurements. Its energy was slow to settle, probably as electrons drifted into a level that the hole pulls down, so every functional's value may include some or all of that transfer.", "HSE06": 693.87, "PBEsol": 693.64}]}, {"quantity": "shift from free SF6's F bonded to S, in eV", "methods_and_checks": ["Plane-wave PAW DFT in VASP 6.6.1, as the difference of total energies with and without a core hole, corrected on a surface for the hole's periodic images. Each functional takes the same structure, which r²SCAN+rVV10 in our DFT code relaxed, mostly from a learned potential's proposal. Each element's binding energies are tied to one measured line, so the functionals' agreement on their size shows little, and it's their changes between members that test them. The runs have a frozen core, and on our test molecules r²SCAN's 2p shifts of Al, Si, P and S were on average 6 to 7% larger than all-electron PySCF's, by up to 0.6 eV, and some metals' were off by as large a share or more. A small shift whose initial- and final-state parts nearly cancel can be off by a larger one. A member with unlike atoms of an element gives the sort that its note names. Unless the quantity names an element, that atom can be of another element from one member to the next, as the one that binds comes first. Outside metals each face has its own zero, its vacuum level, so a change of binding energy between faces includes that of their potentials, and spectra wouldn't show it as it stands. Members can differ in their site and coverage, and their own records have the known errors."], "members": [{"member": "bare monoclinic HfO₂(-111)", "note": "1s of F in SF6, bonded to S, and to Hf of the surface; counted from free SF6's F bonded to S; its own record has a doubt; its sort is unchecked against measurements. Its energy was slow to settle, probably as electrons drifted into a level that the hole pulls down, so every functional's value may include some or all of that transfer.", "HSE06": -0.68, "PBEsol": -0.83}, {"member": "hydroxylated monoclinic HfO₂(-111), with 2.3 terminal OH and 2.3 bridging OH per nm²", "note": "1s of F in SF6, bonded to S, and to Hf of the surface; counted from free SF6's F bonded to S; its own record has a doubt; its sort is unchecked against measurements. Its energy was slow to settle, probably as electrons drifted into a level that the hole pulls down, so every functional's value may include some or all of that transfer.", "HSE06": -1.01, "PBEsol": -1.15}]}, {"quantity": "shift from the substrate's own line, of a surface atom that the species has changed, in eV", "methods_and_checks": ["Plane-wave PAW DFT in VASP 6.6.1, as the difference of total energies with and without a core hole, corrected on a surface for the hole's periodic images. Each functional takes the same structure, which r²SCAN+rVV10 in our DFT code relaxed, mostly from a learned potential's proposal. Each element's binding energies are tied to one measured line, so the functionals' agreement on their size shows little, and it's their changes between members that test them. The runs have a frozen core, and on our test molecules r²SCAN's 2p shifts of Al, Si, P and S were on average 6 to 7% larger than all-electron PySCF's, by up to 0.6 eV, and some metals' were off by as large a share or more. A small shift whose initial- and final-state parts nearly cancel can be off by a larger one. A member with unlike atoms of an element gives the sort that its note names. Unless the quantity names an element, that atom can be of another element from one member to the next, as the one that binds comes first. Outside metals each face has its own zero, its vacuum level, so a change of binding energy between faces includes that of their potentials, and spectra wouldn't show it as it stands. Members can differ in their site and coverage, and their own records have the known errors."], "members": [{"member": "bare monoclinic HfO₂(-111)", "note": "4f7/2 of surface Hf bonded to 6 O, and to F of the species; its sort is unchecked against measurements", "r²SCAN": 0.28, "HSE06": 0.32, "PBEsol": 0.28}, {"member": "hydroxylated monoclinic HfO₂(-111), with 2.3 terminal OH and 2.3 bridging OH per nm²", "note": "4f7/2 of surface Hf bonded to 6 O, and to F of the species; its sort is unchecked against measurements", "r²SCAN": -0.09, "HSE06": -0.08, "PBEsol": -0.07}], "agreement": {"margin": 0.1, "all methods": {"on_each_member's_sign": {"agree": 1, "disagree": 0, "too_close_to_tell": 1}, "on_each_pair's_order": {"agree": 1, "disagree": 0}}, "HSE06 against r²SCAN": {"on_each_member's_sign": {"agree": 1, "disagree": 0, "too_close_to_tell": 1}, "on_each_pair's_order": {"agree": 1, "disagree": 0}, "mean_difference": 0.025, "mean_absolute_difference_as_percent_of_the_mean_size": 13.5, "mean_absolute_difference_in_changes_between_members_as_percent_of_their_mean_size": 8.1}, "PBEsol against r²SCAN": {"on_each_member's_sign": {"agree": 1, "disagree": 0, "too_close_to_tell": 1}, "on_each_pair's_order": {"agree": 1, "disagree": 0}, "mean_difference": 0.01, "mean_absolute_difference_as_percent_of_the_mean_size": 5.4, "mean_absolute_difference_in_changes_between_members_as_percent_of_their_mean_size": 5.4}}}]}